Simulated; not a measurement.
{"formula": "Ti2AlC", "space_group": "R-3m", "property": "orbital make-up of the electronic states", "method": {"name": "r²SCAN, with Löwdin's projections of the states", "program": "our DFT code", "known_error": "In our tests on 61 crystals, our DFT code and VASP agreed within 0.05 eV on a centre and 1 point on a share nine times in ten, but another choice of orbitals often changes a share by 10 to 60% of itself, and typically moves a centre by 0.1 eV, or by 0.3 for an early metal's d and 0.7 for a metal's p."}, "notes": ["Our DFT code projects the states on free atoms' orbitals, made orthogonal by Löwdin's method, and our own script averages over energy, so counts and shares are approximate.", "A shell's centre is the mean energy of the middle 80% of its filled states, over all its element's atoms, and its marks are the means around their 10% and 90% points. Its count includes its share of the bonds, so a formally empty shell has one too.", "Energies are from the Fermi level, and states are counted down to −17 eV. A shell may have gaps between its marks, so its centre is a mean and needn't be a level. Weight in a distant band can pull a mark far out, and the centre too.", "Densities of states are of both spins, and are converged to about 5%, except beside narrow peaks and in dips. Those at the Fermi level are averaged over about 0.1 eV, so beside a steep edge they take in its tail.", "The rest of the states lies in shells that aren't named, such as most elements' outer s, or in no orbital, as between the atoms. Most metals' empty p shells aren't projected on, so their neighbours' counts and shares take in part of that weight."], "caution": "The crystal's structure or ground state is in some doubt; see the notes after the results.", "values": {"filled_shells": {"Ti 3d": {"electrons_per_atom": 2.8, "centre_eV": -2.36, "lower_mark_eV": -6.3, "upper_mark_eV": -0.5}, "Al 3p": {"electrons_per_atom": 2.4, "centre_eV": -2.68, "lower_mark_eV": -6.4, "upper_mark_eV": -0.7}, "C 2p": {"electrons_per_atom": 3.3, "centre_eV": -3.55, "lower_mark_eV": -5.0, "upper_mark_eV": -2.4}}, "states_at_the_fermi_level_per_eV_per_atom": 0.31, "mean_states_per_eV_per_atom_in_ranges_from_the_fermi_level": {"−1.5 to 0 eV": 0.55, "−0.3 to 0 eV": 0.34, "0 to 0.3 eV": 0.33, "0 to 1.5 eV": 0.68}, "shares_at_the_fermi_level_percent": {"Ti 3d": 77, "Al 3p": 13, "C 2p": 3, "the rest": 7}, "states_at_the_fermi_level_per_eV_per_atom_of_its_element": {"Ti 3d": 0.47, "Al 3p": 0.16, "C 2p": 0.034}}, "structure": {"cell": {"a": 3.056, "c": 20.656}, "sites": [["Ti", "6c", 0, 0, 0.2221], ["Al", "3a", 0, 0, 0], ["C", "3b", 0, 0, 0.5]], "relaxed_in": "r²SCAN", "starting_structure": "a calculated one from the Alexandria database"}, "ground_state": {"method": "r²SCAN", "program": "our DFT code", "energy_above_hull_meV_per_atom": 47, "magnetic_order": "none"}, "notes_on_the_results": {"notes": ["Within 1.5 eV of the Fermi level the density of states, per eV and atom and averaged over about 0.1 eV, is highest (1.04) at +1.05 eV. Within 1.5 eV of the Fermi level it is lowest (0.30) at +0.10 eV.", "The remaining notes are on the crystal's structure and ground state.", "The crystal lies 47 meV per atom above another structure of this formula, one from the Materials Project in space group P6_3/mmc."]}, "run_times": {"this_property": ["Our DFT code, r²SCAN single point with density of states (4 atoms, 13×13×13 k-mesh, 25×25×25 k-mesh for the density of states): 9 s on 16 vCPUs (AMD EPYC)."]}}